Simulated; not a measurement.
{"formula": "TiV2Mo", "space_group": "P4/mmm", "property": "magnetic ground state among collinear orders", "method": {"name": "r²SCAN", "program": "dft", "known_error": "On metals of V to Ni other than oxides and halides in our tests, it told rightly whether a magnet has a net moment or is an antiferromagnet in 82 of 96, made strong magnets' net moments 14% too large on average, and gave moments to 13 of 22 that have no magnetic order. Its competing phases and elements may have used any of our builds. Put on one zero, their energies agreed within 0.13 meV per atom in nine of ten, but about one magnetic run in fifty ended in another state."}, "notes": ["The moments are spins alone, and a site's is that within a sphere whose radius is about 0.4 of its atom's shortest bond.", "Plain r²SCAN's moments in the antiferromagnetic metals that we tested were about right where the measured ones are large, but 1 to 2 μB too high where those are about 2 μB or less. Plain r²SCAN also gives moments, small or large, to many metals that have no magnetic order."], "caution": "Some of these results are doubtful; see the notes after them.", "structure": {"cell": {"a": 3.09, "c": 6.249}, "sites": [["Ti", "1a", 0, 0, 0], ["V", "2h", 0.5, 0.5, 0.2665], ["Mo", "1b", 0, 0, 0.5]], "relaxed_in": "r²SCAN", "starting_structure": "a calculated one from the Alexandria database"}, "values": {"magnetic_order": "antiferromagnetic", "kind_of_order_is_decided_in_this_method": true, "net_moment_μB_per_formula_unit": 0.0, "site_moments_μB": {"V": [0.88, -0.88]}, "list_of_orders": [{"order": "the ground state's order (spins opposed in none of the V–V pairs at 2.91 Å, half at 3.07 Å and all at 3.35 Å)", "energy_meV_per_magnetic_atom": -20}, {"order": "spins opposed in none of the V–V pairs at 2.91 Å, all at 3.07 Å and all at 3.35 Å", "energy_meV_per_magnetic_atom": -13.9}, {"order": "spins opposed in none of the V–V pairs at 2.91 Å, all at 3.07 Å and none at 3.35 Å (0.7 μB on V)", "energy_meV_per_magnetic_atom": -5.6}, {"order": "spins opposed in all of the V–V pairs at 2.91 Å, all at 3.07 Å and all at 3.35 Å (0.7 μB on V)", "energy_meV_per_magnetic_atom": -5.2}, {"order": "no moments", "energy_meV_per_magnetic_atom": 0}]}, "ground_state": {"method": "r²SCAN", "program": "dft", "energy_above_hull_meV_per_atom": 52}, "notes_on_the_results": {"notes": ["By their coarse meshes of k-points, the list's energies can be several meV off.", "Another structure of this formula, one from Alexandria in space group P2_1/m, lies 24 meV per atom below the crystal.", "Spins are parallel out to 2.92 Å, and opposed in half of the V–V pairs at 3.09 Å and in all at 3.33 Å. The spins form (101) layers 1.3 to 1.5 Å apart, two up and two down.", "This is the lowest state found from 13 collinear starts. The list's distances and energies, per V, are from rougher runs with fewer k-points, on the structure relaxed from parallel spins. With the two compared states relaxed and with the full k-points, this state lies 19.9 meV per V below parallel spins. The list leaves out further states, from −3.5 up."]}}